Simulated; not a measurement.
{"formula": "Rb3ZnMn2F9", "space_group": "P-3m1", "property": "orbital make-up of the electronic states", "method": {"name": "r²SCAN+U (U = 1.7 eV on Mn), with Löwdin's projections of the states", "program": "our DFT code", "known_error": "In our tests on eleven compounds of Cr to Ni, VASP's U, which acts on other orbitals than our DFT code's, gave the d states 1 to 9 points more of the valence edge, in one made the lowest empty state another band's, and moved the d states' centre up by up to 0.4 eV and the anion's p down by up to 0.6 in the five where those were compared, while another choice of orbitals often changes a share by 10 to 60% of itself."}, "notes": ["Our DFT code projects the states on free atoms' orbitals, made orthogonal by Löwdin's method, and our own script averages over energy, so counts and shares are approximate.", "A shell's centre is the mean energy of the middle 80% of its filled states, over all its element's atoms, and its marks are the means around their 10% and 90% points. Its count includes its share of the bonds, so a formally empty shell has one too.", "What a shell has below the lowest energy that is counted, as in the 2s bands of N, O and F, is left out, so its count can be short.", "In our tests against measurement (in arXiv:1505.05245 and arXiv:2007.11150), r²SCAN put the d states of Zn and Cd 1.6 to 3.2 eV too high.", "Energies are from the valence-band top, and states are counted down to −12 eV, or −17 for Rb 4p and Zn 3d. A shell may have gaps between its marks, so its centre is a mean and needn't be a level. Weight in a distant band can pull a mark far out, and the centre too.", "The U lowers the filled states of the shell that it acts on and raises the empty ones, so these figures depend on its size.", "The shares of the highest filled and the lowest empty state are means over any states that are degenerate with them. Those within 0.3 eV can differ, since a flatter band nearby can outweigh that state.", "These states are calculated without spin–orbit coupling, which would split Rb 4p.", "The remaining notes are on the crystal's structure and ground state.", "In our tests on five chlorides and bromides, the gap in r²SCAN with a U was up to 1.5 eV too narrow. We have tested no fluoride, whose gap may be several eV too narrow.", "r²SCAN+U can choose the wrong magnetic order, or give one to a crystal that really has none."], "caution": "Some of these results are doubtful; see the notes after them.", "structure": {"cell": {"a": 5.932, "c": 7.269}, "sites": [["Rb", "1a", 0, 0, 0], ["Rb", "2d", "1/3", "2/3", 0.3339], ["Zn", "1b", 0, 0, 0.5], ["Mn", "2d", "1/3", "2/3", 0.8287], ["F", "3e", 0.5, 0, 0], ["F", "6i", 0.1631, 0.8369, 0.662]], "relaxed_in": "r²SCAN+U (U = 1.7 eV on Mn)", "starting_structure": "a calculated one from the Alexandria database"}, "values": {"filled_shells": {"Rb 4p": {"electrons_per_atom": 6.0, "centre_eV": -9.22, "lower_mark_eV": -9.4, "upper_mark_eV": -8.8}, "Zn 3d": {"electrons_per_atom": 10.0, "centre_eV": -4.48, "lower_mark_eV": -6.0, "upper_mark_eV": -2.5}, "Mn 3d": {"electrons_per_atom": 5.1, "centre_eV": -1.63, "lower_mark_eV": -4.7, "upper_mark_eV": -0.1}, "F 2p": {"electrons_per_atom": 5.8, "centre_eV": -3.83, "lower_mark_eV": -5.5, "upper_mark_eV": -2.6}}, "shares_within_0.3_eV_of_the_valence_band_top_percent": {"Mn 3d": 69, "F 2p": 26, "Zn 3d": 1, "the rest": 3}, "shares_within_0.3_eV_of_the_conduction_band_bottom_percent": {"F 2p": 3, "the rest": 97}, "shares_of_the_highest_filled_state_percent": {"Mn 3d": 66, "F 2p": 30, "Zn 3d": 2, "the rest": 2}, "shares_of_the_lowest_empty_state_percent": {"F 2p": 1, "the rest": 99}}, "ground_state": {"method": "r²SCAN+U", "program": "our DFT code", "energy_above_hull_meV_per_atom": 0, "magnetic_order": "antiferromagnetic"}, "notes_on_the_results": {"notes": ["The highest energy at which Rb 4p holds most of the states is −8.96 eV, and the next band begins 2.40 eV above that.", "The rest of the states lies in shells that aren't named, such as most elements' outer s, or in no orbital, as between the atoms. At the conduction-band bottom it is so large that the named shells are a poor description. Most metals' empty p shells aren't projected on, so their neighbours' counts and shares take in part of that weight."]}, "run_times": {"this_property": ["Our DFT code, r²SCAN+U single point with density of states (15 atoms, 100 k-points, 968-point k-mesh for the density of states, spin-polarised): 76 s on 16 vCPUs (Intel Xeon)."]}}